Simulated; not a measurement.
{"material": "amorphous Sc₀.₉Sn₀.₁O₁.₅₅ on monolayer WS₂", "family": "amorphous insulators on monolayer channels", "design": {"channel": "WS2", "host": "Sc", "guest": "Sn", "share": 0.1, "nitrogen": 0}, "what": "one periodic stack of amorphous Sc₀.₉Sn₀.₁O₁.₅₅ and monolayer WS₂, with two interfaces", "formula": "Sc42Sn5W12H8O77S24", "method": "A stack is periodic, with one perfect trigonal prismatic sheet of 12 formula units between the two faces of a film of the insulator. The film was melted and quenched alone by the learned potential PET-MAD, with every mass set to 25 u, and four hydrogens on each face, which extra anions balance (two H₂O in an oxide). Restraints kept it within 21 Å, the anions apart, and each hydrogen on an anion near its face. That potential, with D3's dispersion, laid the sheet on the film and set the stack's height. Then r²SCAN+rVV10 relaxed its atoms for up to about eight steps at Γ, and r²SCAN at one other k-point lined up the sheet and the film's middle by the potentials at their atoms. The insulator's edges are medians over 6 cells of the glass alone, which PET-MAD quenched and r²SCAN relaxed. They are from PBE0 with 1/ε∞ of exact exchange, in one snapshot of PET-MAD's zero-point and 300 K vibrations. The sheet is cut from the 2H crystal, as r²SCAN+rVV10 relaxes that. Its edges are the free sheet's in HSE06, each moved as spin–orbit coupling moves r²SCAN's. The code is our DFT code, but for the crystal, the spin–orbit shifts and the glass's ε∞, which are VASP's.", "check_against_measurements": {"summary": "This method failed its check, against 20 barriers for holes by photoemission on MoS₂ and WS₂ of one or more layers. A change of insulator was 1.31 eV off (root mean square), where 0.5 was allowed and predicting no change gives 1.28. The values were 1.0 eV off, and the worst, one each of TiO₂ and ZnO, 2.5 eV. Three changes of channel on silica were 0.95 eV off, against 0.57. Six conduction edges by internal photoemission were from 0.4 eV too low to 1.4 eV too high. These figures are from before hydrogen was tethered to the anions in the melt. The channel's gap, which the barrier for electrons subtracts, is unchecked, as are the density, the permittivity and the bonds.", "properties": {}}, "caveats": ["The barriers rest on the dipoles of the film's faces, which the potential and the assumed amount of hydrogen set, and the standard errors leave that out. The potential feels no long-range field, and nothing keeps a film unpolarised. So a stack's barriers are for the film's middle, between faces whose own can differ by 2 eV. An insulator that is grown on a sheet may meet it quite differently, and its screening of the sheet's gap isn't included.", "A stack has a gap if r²SCAN gives it over 0.3 eV at its one k-point. The others are averaged in, and the mean is unsound if they are the majority.", "By our own rule, a cell is partly crystallised if its cations' strongest Bragg peak is over half a perfect crystal's. Glassy ones have 0.15 to 0.4 of it, and some lie between.", "The hybrid's gaps of these glasses can miss those of real films by about 2 eV either way. Silica's is 9.9 eV against a measured 8.9 (Afanas'ev and Stesmans, 2000).", "The quick quench leaves defects in some films, such as molecules of water, or silicon with under four anions."], "this_stack": {"electron_barrier_ev": 2.033, "hole_barrier_ev": 1.294, "r2scan_gap_at_one_k_point_ev": 2.346}, "mean_of_all_stacks": {"electron_barrier_ev": 2.176, "hole_barrier_ev": 1.15, "percent_with_a_gap": 75.0}, "partly_crystallised": false, "strongest_bragg_peak_of_the_cations": 0.272, "closest_pair_across_without_hydrogen": {"atoms": "S–O", "angstrom": 2.82}, "hydrogens_on_no_anion": 0, "oxygens_with_two_or_more_hydrogens": 1, "quench_ps": 15.0, "structure_from_learned_potential": {"lattice_angstrom": [[10.97, 0.0, 0.0], [-5.485, 9.5, 0.0], [0.0, 0.0, 24.247]], "sites_fractional": [["W", 0.1409, 0.621, 0.0647], ["S", 0.8054, 0.2831, 0.0028], ["S", 0.8094, 0.2888, 0.1305], ["W", 0.3079, 0.9545, 0.0654], ["S", 0.9734, 0.6194, 0.9998], ["S", 0.9745, 0.6212, 0.1291], ["W", 0.1427, 0.1205, 0.0648], ["S", 0.8075, 0.7879, 0.0], ["S", 0.8088, 0.787, 0.1294], ["W", 0.3075, 0.454, 0.0656], ["S", 0.9751, 0.1214, 0.0008], ["S", 0.9755, 0.1197, 0.1279], ["W", 0.4749, 0.788, 0.0658], ["S", 0.1408, 0.4535, 0.0007], ["S", 0.1414, 0.4554, 0.1295], ["W", 0.4753, 0.2876, 0.0655], ["S", 0.1422, 0.9545, 0.0002], ["S", 0.1405, 0.9536, 0.1293], ["W", 0.6424, 0.6209, 0.0652], ["S", 0.3092, 0.2881, 0.0014], ["S", 0.308, 0.2878, 0.1297], ["W", 0.8074, 0.9527, 0.0652], ["S", 0.4744, 0.6204, 0.0018], ["S", 0.4753, 0.6211, 0.1297], ["W", 0.6406, 0.1197, 0.0671], ["S", 0.3083, 0.7881, 0.001], ["S", 0.3072, 0.7873, 0.1296], ["W", 0.808, 0.4536, 0.0651], ["S", 0.4761, 0.1208, 0.0014], ["S", 0.4734, 0.1212, 0.1306], ["W", 0.9746, 0.7874, 0.0644], ["S", 0.6417, 0.4536, 0.0004], ["S", 0.6423, 0.4548, 0.1296], ["W", 0.9748, 0.2878, 0.0654], ["S", 0.6421, 0.9554, 0.0019], ["S", 0.6417, 0.9527, 0.1308], ["Sc", 0.3393, 0.3363, 0.5348], ["O", 0.1043, 0.0199, 0.8064], ["O", 0.9058, 0.4152, 0.6809], ["Sc", 0.0535, 0.4443, 0.3813], ["O", 0.2604, 0.9375, 0.4961], ["O", 0.777, 0.5714, 0.3806], ["O", 0.0079, 0.3367, 0.798], ["O", 0.6227, 0.2899, 0.3644], ["Sc", 0.2919, 0.4085, 0.7012], ["Sc", 0.4644, 0.0967, 0.5208], ["O", 0.7731, 0.1323, 0.6614], ["Sc", 0.3657, 0.472, 0.827], ["O", 0.9631, 0.6041, 0.5073], ["O", 0.6141, 0.068, 0.8558], ["O", 0.7083, 0.5136, 0.2704], ["Sc", 0.4605, 0.6595, 0.5899], ["O", 0.9144, 0.7627, 0.752], ["Sc", 0.5348, 0.7424, 0.7341], ["O", 0.1717, 0.1474, 0.5556], ["O", 0.9289, 0.3494, 0.569], ["O", 0.8162, 0.1843, 0.4833], ["Sc", 0.7593, 0.2843, 0.6223], ["Sc", 0.94, 0.6251, 0.6998], ["Sc", 0.3323, 0.7871, 0.8459], ["O", 0.2086, 0.5402, 0.7015], ["O", 0.4364, 0.7525, 0.6617], ["O", 0.0929, 0.2923, 0.6626], ["Sc", 0.6608, 0.9151, 0.8522], ["O", 0.1246, 0.3707, 0.4505], ["Sc", 0.7056, 0.1871, 0.4039], ["Sc", 0.0545, 0.1747, 0.8221], ["Sc", 0.8128, 0.2289, 0.845], ["Sc", 0.5677, 0.6502, 0.4465], ["O", 0.1147, 0.6808, 0.8519], ["Sc", 0.6877, 0.3596, 0.7467], ["O", 0.9549, 0.1052, 0.749], ["O", 0.0279, 0.0951, 0.4611], ["O", 0.5766, 0.1025, 0.5886], ["Sc", 0.821, 0.3768, 0.5049], ["O", 0.9729, 0.8297, 0.5559], ["O", 0.7763, 0.0358, 0.3856], ["Sc", 0.9131, 0.2451, 0.7191], ["O", 0.2872, 0.5954, 0.8179], ["Sn", 0.8881, 0.9316, 0.4102], ["O", 0.8744, 0.3844, 0.8995], ["O", 0.4802, 0.547, 0.7532], ["O", 0.253, 0.3026, 0.7748], ["O", 0.8635, 0.0813, 0.862], ["O", 0.2556, 0.6561, 0.5688], ["O", 0.0132, 0.5818, 0.3437], ["O", 0.2762, 0.9215, 0.6112], ["Sc", 0.4109, 0.1147, 0.6424], ["Sc", 0.9737, 0.643, 0.4186], ["Sc", 0.8083, 0.8658, 0.6052], ["Sc", 0.2319, 0.5488, 0.4961], ["O", 0.649, 0.5321, 0.4794], ["Sn", 0.6461, 0.5976, 0.3248], ["O", 0.1403, 0.7362, 0.7388], ["O", 0.8815, 0.7154, 0.8578], ["O", 0.4965, 0.4989, 0.3815], ["O", 0.7188, 0.5433, 0.7023], ["Sc", 0.0937, 0.4693, 0.6213], ["O", 0.1265, 0.3326, 0.3419], ["O", 0.1892, 0.6588, 0.4365], ["O", 0.9695, 0.936, 0.6577], ["O", 0.449, 0.9901, 0.6968], ["O", 0.4815, 0.797, 0.8998], ["Sc", 0.5939, 0.9636, 0.6434], ["Sc", 0.3739, 0.8544, 0.4276], ["Sc", 0.7241, 0.641, 0.797], ["O", 0.4723, 0.7446, 0.406], ["O", 0.7338, 0.9936, 0.2789], ["O", 0.1835, 0.3928, 0.557], ["Sc", 0.1022, 0.1254, 0.633], ["Sc", 0.2692, 0.7838, 0.6723], ["Sc", 0.5144, 0.0521, 0.7811], ["O", 0.4896, 0.225, 0.7749], ["O", 0.3451, 0.2706, 0.4554], ["O", 0.7002, 0.8556, 0.6809], ["O", 0.7308, 0.2069, 0.7653], ["Sn", 0.6018, 0.8772, 0.3442], ["Sc", 0.1748, 0.2435, 0.4051], ["Sn", 0.6004, 0.4567, 0.629], ["O", 0.4969, 0.8548, 0.7895], ["Sc", 0.0052, 0.2255, 0.5211], ["O", 0.8614, 0.2876, 0.3393], ["O", 0.0168, 0.2489, 0.2394], ["O", 0.6838, 0.4366, 0.8299], ["O", 0.6126, 0.2502, 0.4741], ["O", 0.2222, 0.3103, 0.8781], ["O", 0.6733, 0.652, 0.5918], ["Sc", 0.8015, 0.4427, 0.3265], ["O", 0.5979, 0.2891, 0.6688], ["O", 0.9928, 0.8349, 0.4354], ["O", 0.3076, 0.9485, 0.8112], ["O", 0.5044, 0.9836, 0.3661], ["O", 0.0306, 0.0661, 0.3551], ["O", 0.74, 0.8379, 0.4734], ["Sc", 0.7028, 0.9842, 0.5106], ["Sc", 0.1122, 0.5426, 0.7747], ["O", 0.7103, 0.8135, 0.79], ["O", 0.5258, 0.6938, 0.2904], ["Sc", 0.5597, 0.3713, 0.4237], ["O", 0.6113, 0.8571, 0.5765], ["Sn", 0.9038, 0.5508, 0.864], ["Sc", 0.2865, 0.1385, 0.7655], ["O", 0.273, 0.165, 0.6823], ["O", 0.749, 0.4531, 0.5784], ["Sc", 0.9301, 0.1582, 0.3185], ["O", 0.4256, 0.5735, 0.5094], ["O", 0.4526, 0.2672, 0.5762], ["O", 0.5609, 0.5823, 0.8635], ["O", 0.7294, 0.7878, 0.3603], ["O", 0.069, 0.6578, 0.6329], ["O", 0.8848, 0.0499, 0.5658], ["O", 0.9016, 0.5162, 0.779], ["O", 0.4208, 0.4701, 0.6319], ["Sc", 0.0816, 0.8284, 0.8056], ["Sc", 0.1003, 0.9787, 0.5019], ["Sc", 0.8051, 0.6376, 0.5318], ["O", 0.8819, 0.4174, 0.428], ["Sc", 0.1376, 0.7626, 0.56], ["O", 0.5191, 0.9644, 0.4834], ["Sc", 0.8711, 0.9126, 0.7298], ["H", 0.1126, 0.3232, 0.2443], ["H", 0.6992, 0.9696, 0.2416], ["H", 0.4284, 0.6271, 0.2986], ["H", 0.0064, 0.207, 0.2029], ["H", 0.5982, 0.3816, 0.8503], ["H", 0.4654, 0.7238, 0.9258], ["H", 0.5896, 0.5752, 0.9002], ["H", 0.2183, 0.3069, 0.9177]]}, "structure_after_r2scan": {"lattice_angstrom": [[10.97, 0.0, 0.0], [-5.485, 9.5, 0.0], [0.0, 0.0, 24.247]], "sites_fractional": [["W", 0.1303, 0.5921, 0.068], ["S", 0.7956, 0.2559, 0.0043], ["S", 0.7981, 0.2586, 0.1337], ["W", 0.2971, 0.9248, 0.0685], ["S", 0.963, 0.5919, 0.0035], ["S", 0.9638, 0.5915, 0.133], ["W", 0.1314, 0.0913, 0.068], ["S", 0.797, 0.7582, 0.0036], ["S", 0.7969, 0.757, 0.1335], ["W", 0.2971, 0.4246, 0.068], ["S", 0.9638, 0.0909, 0.0036], ["S", 0.9646, 0.0912, 0.1322], ["W", 0.4637, 0.7582, 0.0685], ["S", 0.1296, 0.4247, 0.0032], ["S", 0.1311, 0.4261, 0.1323], ["W", 0.4647, 0.2583, 0.0684], ["S", 0.1307, 0.9244, 0.0033], ["S", 0.1305, 0.9249, 0.1331], ["W", 0.6309, 0.5911, 0.0685], ["S", 0.2983, 0.2578, 0.0036], ["S", 0.2978, 0.2585, 0.1328], ["W", 0.7972, 0.9238, 0.0688], ["S", 0.464, 0.5917, 0.0038], ["S", 0.4636, 0.5907, 0.133], ["W", 0.6308, 0.0914, 0.0693], ["S", 0.2971, 0.7586, 0.0037], ["S", 0.2967, 0.7578, 0.1331], ["W", 0.7971, 0.4242, 0.0683], ["S", 0.4648, 0.0912, 0.0039], ["S", 0.4634, 0.0915, 0.1335], ["W", 0.9637, 0.7584, 0.0684], ["S", 0.6312, 0.4246, 0.0033], ["S", 0.6309, 0.4246, 0.1332], ["W", 0.9636, 0.2581, 0.0683], ["S", 0.6321, 0.9261, 0.0047], ["S", 0.6305, 0.9238, 0.1337], ["Sc", 0.3436, 0.3476, 0.534], ["O", 0.1062, 0.0281, 0.8062], ["O", 0.909, 0.4246, 0.6799], ["Sc", 0.0565, 0.451, 0.3794], ["O", 0.2668, 0.9465, 0.4938], ["O", 0.7838, 0.5825, 0.3784], ["O", 0.0079, 0.3441, 0.7989], ["O", 0.6252, 0.2978, 0.3641], ["Sc", 0.2944, 0.4105, 0.6999], ["Sc", 0.4693, 0.1071, 0.5203], ["O", 0.7756, 0.1429, 0.661], ["Sc", 0.3696, 0.4798, 0.8261], ["O", 0.9672, 0.6143, 0.5059], ["O", 0.6122, 0.0713, 0.8551], ["O", 0.7101, 0.5217, 0.2692], ["Sc", 0.462, 0.6701, 0.5885], ["O", 0.917, 0.7705, 0.7513], ["Sc", 0.534, 0.7481, 0.7318], ["O", 0.1768, 0.1581, 0.5545], ["O", 0.9336, 0.3607, 0.5678], ["O", 0.8202, 0.1954, 0.4825], ["Sc", 0.7638, 0.2951, 0.6208], ["Sc", 0.9441, 0.6338, 0.6988], ["Sc", 0.3344, 0.7964, 0.845], ["O", 0.2137, 0.5449, 0.7023], ["O", 0.4371, 0.7635, 0.6598], ["O", 0.0943, 0.3011, 0.661], ["Sc", 0.6611, 0.9193, 0.8497], ["O", 0.127, 0.3783, 0.4489], ["Sc", 0.7045, 0.1921, 0.4045], ["Sc", 0.0563, 0.1833, 0.822], ["Sc", 0.8106, 0.2334, 0.8452], ["Sc", 0.5712, 0.658, 0.4455], ["O", 0.1156, 0.6863, 0.8516], ["Sc", 0.6903, 0.3672, 0.7446], ["O", 0.96, 0.1157, 0.748], ["O", 0.0295, 0.1032, 0.4605], ["O", 0.5809, 0.1133, 0.5877], ["Sc", 0.8254, 0.3894, 0.5035], ["O", 0.9797, 0.8411, 0.5551], ["O", 0.7746, 0.0401, 0.3871], ["Sc", 0.9156, 0.2544, 0.7185], ["O", 0.2923, 0.6041, 0.8184], ["Sn", 0.8892, 0.9375, 0.4109], ["O", 0.8624, 0.3884, 0.9003], ["O", 0.4826, 0.553, 0.7524], ["O", 0.2554, 0.3093, 0.7753], ["O", 0.8627, 0.0857, 0.8606], ["O", 0.2607, 0.6671, 0.5657], ["O", 0.0174, 0.5877, 0.3414], ["O", 0.2795, 0.9342, 0.6094], ["Sc", 0.4128, 0.1279, 0.641], ["Sc", 0.9802, 0.6521, 0.4169], ["Sc", 0.8098, 0.8748, 0.6045], ["Sc", 0.2366, 0.5584, 0.4938], ["O", 0.6526, 0.5404, 0.4776], ["Sn", 0.6509, 0.6066, 0.3245], ["O", 0.1431, 0.7435, 0.7387], ["O", 0.8814, 0.7199, 0.8566], ["O", 0.4998, 0.507, 0.3804], ["O", 0.7229, 0.5535, 0.7008], ["Sc", 0.0988, 0.4781, 0.6203], ["O", 0.1295, 0.338, 0.3401], ["O", 0.1911, 0.6676, 0.435], ["O", 0.9713, 0.9436, 0.6571], ["O", 0.4502, 0.0025, 0.6955], ["O", 0.4832, 0.8035, 0.9], ["Sc", 0.5963, 0.9749, 0.6426], ["Sc", 0.3749, 0.8657, 0.4276], ["Sc", 0.7244, 0.6483, 0.7939], ["O", 0.4729, 0.753, 0.4078], ["O", 0.7325, 0.997, 0.2799], ["O", 0.187, 0.4034, 0.5559], ["Sc", 0.1004, 0.1333, 0.631], ["Sc", 0.2734, 0.7989, 0.6722], ["Sc", 0.5152, 0.0601, 0.7801], ["O", 0.4907, 0.233, 0.7735], ["O", 0.3463, 0.2784, 0.4545], ["O", 0.7019, 0.8648, 0.6797], ["O", 0.7318, 0.2143, 0.7652], ["Sn", 0.601, 0.8819, 0.3455], ["Sc", 0.1759, 0.2496, 0.4041], ["Sn", 0.6069, 0.4688, 0.6268], ["O", 0.4976, 0.8625, 0.787], ["Sc", 0.0084, 0.237, 0.52], ["O", 0.8627, 0.2919, 0.3393], ["O", 0.042, 0.2454, 0.2421], ["O", 0.6806, 0.4463, 0.8267], ["O", 0.6169, 0.261, 0.4734], ["O", 0.221, 0.3237, 0.879], ["O", 0.6773, 0.6624, 0.5895], ["Sc", 0.8045, 0.4493, 0.3259], ["O", 0.6015, 0.2999, 0.6669], ["O", 0.9946, 0.8423, 0.4362], ["O", 0.309, 0.9555, 0.8107], ["O", 0.5045, 0.99, 0.365], ["O", 0.0284, 0.0704, 0.3551], ["O", 0.7441, 0.8433, 0.4749], ["Sc", 0.7078, 0.9942, 0.5095], ["Sc", 0.117, 0.5497, 0.7742], ["O", 0.71, 0.8198, 0.7876], ["O", 0.5285, 0.7028, 0.2906], ["Sc", 0.5594, 0.3775, 0.4232], ["O", 0.6144, 0.8681, 0.5753], ["Sn", 0.9032, 0.5547, 0.8612], ["Sc", 0.2869, 0.1453, 0.7642], ["O", 0.2757, 0.1804, 0.6809], ["O", 0.7556, 0.4661, 0.5769], ["Sc", 0.9255, 0.1585, 0.3184], ["O", 0.4283, 0.58, 0.5085], ["O", 0.4583, 0.2785, 0.5745], ["O", 0.5641, 0.6014, 0.8637], ["O", 0.7284, 0.7936, 0.3622], ["O", 0.0762, 0.6683, 0.6324], ["O", 0.8908, 0.0612, 0.5657], ["O", 0.9038, 0.522, 0.7774], ["O", 0.4258, 0.4815, 0.6305], ["Sc", 0.0822, 0.8357, 0.8058], ["Sc", 0.1068, 0.9903, 0.5012], ["Sc", 0.8113, 0.6528, 0.5287], ["O", 0.8854, 0.4288, 0.4262], ["Sc", 0.1406, 0.7712, 0.5589], ["O", 0.5287, 0.981, 0.4806], ["Sc", 0.8738, 0.9217, 0.7291], ["H", 0.1269, 0.3046, 0.264], ["H", 0.7009, 0.9624, 0.243], ["H", 0.4303, 0.6346, 0.2969], ["H", 0.0628, 0.1996, 0.2126], ["H", 0.5941, 0.3764, 0.8436], ["H", 0.4722, 0.7126, 0.9089], ["H", 0.6011, 0.5814, 0.8963], ["H", 0.1969, 0.3427, 0.9149]]}, "definitions": "The barrier for holes is the channel's valence edge less the insulator's, and that for electrons is the insulator's conduction edge less the channel's. By our own rule, the glass's valence edge passes over one filled level for every 20 anions, which in oxides usually puts it 0.2 to 0.7 eV under the highest, and with nitrogen can put it further. Its conduction edge passes over up to as many empty levels that are spread over fewer than ten atoms.", "run_times": ["r²SCAN and HSE06 on the channel in our DFT code, 2 runs (3 to 12 atoms): 22 to 28 s each on 16 vCPUs (AMD EPYC, Intel Xeon).", "melt, quench and vibrations of the glass with PET-MAD, 6 runs (107 atoms): 2,195 to 3,935 s each on 4 vCPUs (AMD EPYC).", "r²SCAN relaxation of the glass in our DFT code, 6 runs (107 atoms): 68 to 383 s each on 16 vCPUs (AMD EPYC).", "levels of the glass in our DFT code, once with HSE06 and twice with dielectric-dependent PBE0, 6 runs (107 atoms): 268 to 546 s each on 16 vCPUs (AMD EPYC, Intel Xeon).", "melt and quench of the film with PET-MAD, 16 runs (132 atoms): 838 to 2,862 s each on 4 vCPUs (AMD EPYC, Intel Xeon).", "relaxation of the sheet on the film with PET-MAD and D3, 16 runs (168 atoms): 431 to 943 s each on 4 vCPUs (AMD EPYC).", "r²SCAN+rVV10 relaxation of the stack in our DFT code, 16 runs (168 atoms): 78 to 245 s each on 16 vCPUs (AMD EPYC, Intel Xeon)."]}